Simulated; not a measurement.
{"formula": "Cs3Tl2Br5Cl2", "space_group": "I4/mmm", "property": "electric field gradients and quadrupole couplings", "method": {"name": "r²SCAN+rVV10", "program": "dft", "known_error": "In our tests on 74 crystals, 83 quadrupole couplings of various elements lay typically 10% from the measured ones, and within 25% four times in five, though small ones can be far off."}, "notes": ["The gradients are for atoms at rest. Vzz is the tensor's principal value of largest size. A coupling is the size of eQVzz/h, for the isotope's tabulated quadrupole moment Q (Stone, IAEA, INDC(NDS)-0833, 2021). A site's number counts its element's sites in the structure's order.", "Spin–orbit coupling is left out, which can move the gradients at and beside Tl. In our tests it moved some heavy elements' by next to nothing, and Bi's in Bi₂Se₃ by over half.", "We haven't compared a gradient at Tl with measurement, so the known error doesn't cover it."], "caution": "The crystal's structure or ground state is in some doubt; see the notes after the results.", "values": {"sites": {"Cs1": {"Vzz_1e21_V_per_m2": 1.57, "asymmetry": 0.0, "isotope": "133Cs", "quadrupole_coupling_size_MHz": 0.13, "highest_NQR_line_MHz": 0.028}, "Cs2": {"Vzz_1e21_V_per_m2": -4.09, "asymmetry": 0.0, "isotope": "133Cs", "quadrupole_coupling_size_MHz": 0.339, "highest_NQR_line_MHz": 0.073}, "Tl": {"Vzz_1e21_V_per_m2": 1.22, "asymmetry": 0.0}, "Br1": {"Vzz_1e21_V_per_m2": 23.4, "asymmetry": 0.0, "isotope": "79Br", "quadrupole_coupling_size_MHz": 175, "highest_NQR_line_MHz": 87.3}, "Br2": {"Vzz_1e21_V_per_m2": 33.0, "asymmetry": 0.04, "isotope": "79Br", "quadrupole_coupling_size_MHz": 246, "highest_NQR_line_MHz": 123}, "Cl": {"Vzz_1e21_V_per_m2": 6.99, "asymmetry": 0.0, "Vzz_axis": "along c (towards a neighbouring Tl)", "isotope": "35Cl", "quadrupole_coupling_size_MHz": 13.8, "highest_NQR_line_MHz": 6.9}}}, "structure": {"cell": {"a": 5.671, "c": 28.854}, "sites": [["Cs", "2a", 0, 0, 0], ["Cs", "4e", 0, 0, 0.1843], ["Tl", "4e", 0, 0, 0.397], ["Br", "2b", 0, 0, 0.5], ["Br", "8g", 0, 0.5, 0.0987], ["Cl", "4e", 0, 0, 0.3009]], "relaxed_in": "r²SCAN+rVV10", "starting_structure": "a calculated one from the Alexandria database"}, "ground_state": {"method": "r²SCAN+rVV10", "program": "dft", "energy_above_hull_meV_per_atom": 50, "magnetic_order": "none"}, "notes_on_the_results": {"notes": ["By Löwdin's projections, Cl's p orbital along the axis of Vzz holds 1.72 electrons, and the two across it 1.89 each on average. These counts move charge from anions to cations, so they compare only between sites with like neighbours, and to about 0.03 electron. In our tests an imbalance of under 0.2 electron followed the gradient poorly.", "At Cs1, Cs2, Tl, Br1 and Br2, a coarser mesh of k-points may change the gradient by up to a quarter, or by 0.04 × 10²¹ V/m² where it is small.", "The remaining notes are on the crystal's structure and ground state.", "In our runs, under 1% of the halogen-rich crystals that began from a measured structure were metals without moments. So the real crystal may distort, split its valences or take moments, and have a gap, though HSE06 seldom opened one in such a metal's own structure."]}, "run_times": {"this_property": ["r²SCAN+rVV10 single point with electric field gradients, 2 runs (12 atoms): 11 s (512 k-points) and 11 s (243 k-points) on 16 vCPUs.", "r²SCAN+rVV10 single point (12 atoms, 243 k-points): 21 s on 16 vCPUs (Intel Xeon).", "Together these used 11 vCPU-minutes."]}}